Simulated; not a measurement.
{"formula": "SrIrSn3", "space_group": "I4mm", "property": "plasma frequency and Fermi velocity", "method": {"name": "r²SCAN", "program": "The DFT code and BoltzTraP2 26.3.1", "known_error": "In our tests on 28 metals, its plasma frequencies missed the measured ones by 13% in the median and were mostly too high, most of all in the magnets Fe and FeSn, at 1.7 and 2.6 times the measured."}, "notes": ["BoltzTraP2 interpolated the bands from 380 irreducible k-points. The sums over the Fermi surface are at 300 K, without spin–orbit coupling. The plasma frequency is Drude's, unscreened. All electrons are taken to have one mean free path λ, which isn't calculated. Correlations that make electrons heavier are left out."], "values": {"plasma_frequency_eV": 3.68, "rms_fermi_velocity_1e5_m_per_s": 6.42, "resistivity_times_mean_free_path_1e-16_ohm_m2": 24.1, "lowest_plasma_frequency_eV": 3.27, "highest_plasma_frequency_eV": 4.38, "resistivity_times_mean_free_path_along_best_axis_1e-16_ohm_m2": 17.4, "resistivity_times_mean_free_path_along_worst_axis_1e-16_ohm_m2": 29.9}, "structure": {"cell": {"a": 4.827, "c": 11.069}, "sites": [["Sr", "2a", 0, 0, 0], ["Ir", "2a", 0, 0, 0.3461], ["Sn", "2a", 0, 0, 0.5761], ["Sn", "4b", 0, 0.5, 0.2499]], "relaxed_in": "r²SCAN", "starting_structure": "a calculated one from the Open Quantum Materials Database"}, "ground_state": {"method": "r²SCAN", "program": "dft", "energy_above_hull_meV_per_atom": 8, "magnetic_order": "none"}, "notes_on_the_results": {"notes": ["The plasma frequency is 3.27 eV in the ab plane and 4.38 along c, with a root mean square of 3.68. On their own k-mesh, these sums have 0.32 states per eV and atom at the Fermi level.", "The resistivity times λ is 29.9 × 10⁻¹⁶ Ω m² in the ab plane and 17.4 along c, with a harmonic mean of 24.1."]}, "run_times": {"this_property": ["r²SCAN single point with band energies, 4 runs (5 atoms, 400 k-points): from 17 s (bands at 66 k-points) to 42 s (bands at 320 k-points) on 4 vCPUs (AMD EPYC), summing to 2.1 min.", "r²SCAN single point with band energies (5 atoms, 400 k-points, bands at 380 k-points): 13 s on 16 vCPUs (AMD EPYC).", "BoltzTraP2, band interpolation and Boltzmann transport, 3 runs (5 atoms, 4 bands): from 7 s (66 irreducible k-points) to 9 s (380 irreducible k-points) on 4 vCPUs (AMD EPYC), summing to 23 s.", "Together these used 13 vCPU-minutes."]}}